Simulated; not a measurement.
{"formula": "In2AsP", "space_group": "I-42d", "property": "point defect", "of": {"defect": "P on In's site"}, "method": {"name": "DD-RSH-CAM supercell at one k-point, with the atoms held where r²SCAN+rVV10 left them after a search in PBEsol, and corrected for its size", "program": "VASP 6.6.1, with our DFT code for the band gap and the permittivities, our DFT code for the step to the valence-band top, and pydefect 0.10.1 for the correction", "known_error": "This sort of defect wasn't checked systematically, but donors' levels deeper than 0.1 eV were 0.4 eV from measured ones on average, and anion vacancies' 0.2 eV. Any check of this hybrid's levels against measurement, here or in the notes, used r²SCAN's step from the supercell's highest filled level to the valence-band top. None was repeated with the hybrid's own step, which is used here. That step is calculated in our DFT code, and is taken to be the same in VASP."}, "notes": ["Charges from +2 to −2 were calculated, in a supercell of 48 atoms whose images lie 11.2 Å apart. There, at one mean-value k-point, away from Γ, VASP relaxed 17 defect structures with PBEsol, and then, with r²SCAN+rVV10, the best at each charge that the defect held. A relaxation stops, often at its first step in the second functional, once it is predicted to gain under 4 meV more in the first or 8 meV in the second, and that gain is counted. One that runs out of steps may have up to 50 meV left. The size correction (after Kumagai and Oba) uses a static permittivity of 13.9.", "Only the nearest neighbours are listed, so longer bonds may be left out."], "caution": "Some of these results are doubtful; see the notes after them.", "structure": {"cell": {"a": 5.984, "c": 11.958}, "sites": [["In", "8d", 0.2606, 0.25, 0.125], ["As", "4a", 0, 0, 0], ["P", "4b", 0, 0, 0.5]], "relaxed_in": "r²SCAN+rVV10", "starting_structure": "a calculated one from the Alexandria database"}, "values": {"host_band_gap_eV": 0.97, "stable_charges": [2, 1, 0], "transition_levels": [{"charges": "+2/+1", "above_valence_band_eV": 0.76, "below_conduction_band_eV": 0.21}, {"charges": "+1/0", "above_valence_band_eV": 0.91, "below_conduction_band_eV": 0.05}]}, "ground_state": {"method": "r²SCAN+rVV10", "program": "our DFT code", "energy_above_hull_meV_per_atom": 2, "magnetic_order": "none"}, "notes_on_the_results": {"notes": ["VASP then ran DD-RSH-CAM on three of the defect's structures and on the perfect cell, with the atoms held. Those are the states that were stable in r²SCAN or might become so, and the hybrid hasn't tested any other charge. The valence-band top is the perfect cell's highest level, moved by DD-RSH-CAM's own step from its k-point to the true top, and the gap of 1.0 eV is DD-RSH-CAM's by our DFT code. The step from the perfect cell's highest filled level to the valence-band top is 0.19 eV, by two DD-RSH-CAM runs in our DFT code on r²SCAN+rVV10's structures: the perfect supercell at its one k-point, and the crystal's own cell on a k-mesh. Having only one k-point shifts that level, usually downwards through the exact exchange, and counting the step from it cancels that error. DD-RSH-CAM's share of exact exchange falls from 100% at short range to 9% at long range, which is the inverse of the crystal's electronic permittivity, and is half way between at 0.4 Å.", "As the Fermi level rises through the gap, the defect's charge goes from +2 to +1, then 0. (+2/+1) lies 0.76 eV above the valence-band top and 0.21 eV below the conduction-band bottom. (+1/0) lies 0.91 eV above the valence-band top and 0.05 eV below the conduction-band bottom. No negative state was found to be stable in the gap.", "Counting from the valence-band top, the study from r²SCAN+rVV10's energies, in HSE06's gap of 0.9 eV, has (+2/+1) at 0.62 eV; (+1/0) at 0.78 eV. That puts (+2/+1) 0.28 eV and (+1/0) 0.13 eV below HSE06's conduction-band bottom.", "At a charge of +2, it has 2 P at 2.24 Å and 2 As at 2.39 Å, where In had 2 P at 2.55 Å and 2 As at 2.63 Å. At a charge of +1, with one unpaired electron and 56% of the atoms' spin on one As and two P, it has 2 P at 2.29 to 2.31 Å and 2 As at 2.42 to 2.49 Å, where In had 2 P at 2.55 Å and 2 As at 2.63 Å. At a charge of 0, it has 2 P at 2.24 Å and 1 As at 2.39 Å, where In had 2 P at 2.55 Å and 2 As at 2.63 Å, and lies 1.3 Å off the site.", "The charge +1 is stable by only 0.08 eV, which is within this method's error, so it may not be stable at all.", "The remaining notes are on the crystal's structure and ground state.", "At its size, the gap in r²SCAN+rVV10 is typically 20 to 40% too narrow, by our tests, and can be under half the real one."]}, "run_times": {"this_property": ["Our DFT code, r²SCAN DFPT permittivity and Born charges with their ground state (8 atoms, 200 k-points, further k-points of its own for the field's response): 31 s on 16 vCPUs (AMD EPYC).", "Our DFT code, RPA@r²SCAN dielectric matrix at one q-point with its ground state (8 atoms, 4 k-points, 893 empty bands, 150 eV screening cutoff): 21 s on 16 vCPUs (AMD EPYC).", "Our DFT code, DD-RSH-CAM single point (8 atoms, 75 k-points): 63 s on 16 vCPUs (Intel Xeon).", "Our DFT code, r²SCAN single point, 2 runs (8 atoms): 8 s (75 k-points) and 11 s (200 k-points) on 4 vCPUs (AMD EPYC).", "Our DFT code, r²SCAN single point with band energies, 3 runs (8 atoms): from 8 s (147 k-points, bands at 3 k-points) to 22 s (147 k-points, bands at 70 k-points) on 4 vCPUs (AMD EPYC), summing to 42 s.", "Our DFT code, HSE06 single point (8 atoms, 75 k-points): 27 s on 16 vCPUs (AMD EPYC).", "Our DFT code, r²SCAN DFPT Γ-point phonons, permittivity and Born charges with their ground state (8 atoms, 200 k-points, further k-points of its own for the field's response): 44 s on 16 vCPUs (AMD EPYC).", "pydefect, finite-size charge corrections, 19 runs: 2 to 3 s each on 4 vCPUs, summing to 41 s.", "Our DFT code, DD-RSH-CAM single point of the perfect supercell for the step to the valence-band top (48 atoms, 1 k-point): 18 s on 16 vCPUs (Intel Xeon).", "Our DFT code, DD-RSH-CAM single point with band edges for the step to the valence-band top (8 atoms, 125 k-points): 19 s on 16 vCPUs (Intel Xeon).", "Its runs, timed or not, include those on the perfect crystal, and the semilocal search for the defect's structures."]}}